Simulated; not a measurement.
{"formula": "CeEuAl3O7", "space_group": "Cmm2", "property": "magnetic ground state among collinear orders", "method": {"name": "r²SCAN+U (U = 1 eV on Ce)", "program": "dft", "known_error": "On oxides and halides of Ce and uranium we have tested it on only two measured magnets, which are too few to give its error."}, "notes": ["The moments are spins alone, and a site's is that within a sphere whose radius is about 0.4 of its atom's shortest bond.", "r²SCAN can make the volume of a compound of divalent Eu 5% too small.", "r²SCAN puts europium's filled 4f states too high, so the real gap may be much wider than r²SCAN's."], "caution": "Some of these results are doubtful; see the notes after them.", "values": {"magnetic_order": "ferromagnetic", "kind_of_order_is_decided_in_this_method": false, "net_moment_μB_per_formula_unit": 8.0, "magnetisation_T": 0.58, "site_moments_μB": {"Ce": 0.98, "Eu": 6.73}, "list_of_orders": [{"order": "parallel spins", "energy_meV_per_magnetic_atom": 0}, {"order": "spins opposed in none of the Eu–Eu pairs at 3.57 Å, none of the Ce–Ce pairs at 3.66 Å, none of the Ce–Eu pairs at 4.18 Å and all of the Ce–Ce pairs at 5.21 Å", "energy_meV_per_magnetic_atom": 0.6}, {"order": "spins opposed in none of the Eu–Eu pairs at 3.57 Å, all of the Ce–Ce pairs at 3.66 Å, half of the Ce–Eu pairs at 4.18 Å and none of the Ce–Ce pairs at 5.21 Å", "energy_meV_per_magnetic_atom": 1.7}, {"order": "spins opposed in all of the Eu–Eu pairs at 3.57 Å, none of the Ce–Ce pairs at 3.66 Å, none of the Ce–Eu pairs at 4.18 Å and none of the Ce–Ce pairs at 5.21 Å", "energy_meV_per_magnetic_atom": 3.0}, {"order": "Ce opposed to Eu (spins opposed in none of the Eu–Eu pairs at 3.57 Å, none of the Ce–Ce pairs at 3.66 Å, all of the Ce–Eu pairs at 4.18 Å and none of the Ce–Ce pairs at 5.21 Å)", "energy_meV_per_magnetic_atom": 8.6}]}, "structure": {"cell": {"a": 11.076, "b": 11.157, "c": 5.209}, "sites": [["Ce", "4e", 0, 0.164, 0], ["Eu", "4d", 0.339, 0, 0.0186], ["Al", "4c", 0.25, 0.25, 0.5095], ["Al", "4d", 0.1431, 0, 0.4713], ["Al", "4e", 0, 0.3564, 0.5471], ["O", "2a", 0, 0, 0.3269], ["O", "2b", 0, 0.5, 0.6729], ["O", "4d", 0.134, 0, 0.8044], ["O", "4e", 0, 0.3504, 0.215], ["O", "8f", 0.1237, 0.2859, 0.7016], ["O", "8f", 0.2091, 0.1257, 0.3216]], "relaxed_in": "r²SCAN+U (U = 1 eV on Ce)", "starting_structure": "a guess, made by putting other elements into another crystal's structure, and relaxing or resizing it with learned potentials"}, "ground_state": {"method": "r²SCAN+U", "program": "dft", "energy_above_hull_meV_per_atom": 0}, "notes_on_the_results": {"notes": ["By their coarse meshes of k-points, the list's energies can be several meV off.", "The magnetic order is undecided, since the lowest states are too close to rank with confidence. One of them has opposed spins and no net moment, and the values are for another.", "This is the lowest state found from 23 collinear starts. The list's distances and energies, per Ce or Eu atom, are from rougher runs with fewer k-points, on the structure relaxed from parallel spins. With the full k-points, and relaxed only where that promised a gain, the best other state lies 0.6 meV per Ce or Eu atom higher. In the rougher runs, an opposed order at +3.5 meV per Ce or Eu atom has a gap in r²SCAN+U that is 0.08 eV narrower than parallel spins'. The list leaves out further states, from +2.0 up.", "The electrons with a U may settle in several states, and this is the lowest that a search found in this cell. The moment on Ce is the spin alone, without the orbital moment, which opposes the spin and is usually larger. A run that starts from free atoms' orbitals, with high parallel spins, ends instead in another insulating state. That lies 4 meV per atom above the lowest state that a search of the orbitals finds, with both on a starting guess that a learned potential had relaxed and DFT hadn't."]}}